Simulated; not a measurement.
{"formula": "YScZn10", "space_group": "Pmmm", "property": "orbital make-up of the electronic states", "method": {"name": "r²SCAN, with Löwdin's projections of the states", "program": "our DFT code", "known_error": "In our tests on 61 crystals, our DFT code and VASP agreed within 0.05 eV on a centre and 1 point on a share nine times in ten, but another choice of orbitals often changes a share by 10 to 60% of itself, and typically moves a centre by 0.1 eV, or by 0.3 for an early metal's d and 0.7 for a metal's p."}, "notes": ["Our DFT code projects the states on free atoms' orbitals, made orthogonal by Löwdin's method, and our own script averages over energy, so counts and shares are approximate.", "A shell's centre is the mean energy of the middle 80% of its filled states, over all its element's atoms, and its marks are the means around their 10% and 90% points. Its count includes its share of the bonds, so a formally empty shell has one too.", "In our tests against measurement (in arXiv:1505.05245 and arXiv:2007.11150), r²SCAN put the d states of Zn and Cd 1.6 to 3.2 eV too high.", "Energies are from the Fermi level, and states are counted down to −17 eV. A shell may have gaps between its marks, so its centre is a mean and needn't be a level. Weight in a distant band can pull a mark far out, and the centre too.", "Densities of states are of both spins, and are converged to about 5%, except beside narrow peaks and in dips. Those at the Fermi level are averaged over about 0.1 eV, so beside a steep edge they take in its tail.", "The d shells of Y and Sc are wide enough to take in part of the neighbours' states, so their weight in the filled states and at the Fermi level can be too high."], "caution": "Some of these results are doubtful; see the notes after them.", "values": {"filled_shells": {"Y 4d": {"electrons_per_atom": 2.9, "centre_eV": -2.2, "lower_mark_eV": -6.9, "upper_mark_eV": -0.4}, "Sc 3d": {"electrons_per_atom": 2.2, "centre_eV": -1.64, "lower_mark_eV": -5.9, "upper_mark_eV": -0.2}, "Zn 3d": {"electrons_per_atom": 10.0, "centre_eV": -7.81, "lower_mark_eV": -8.5, "upper_mark_eV": -7.2}}, "states_at_the_fermi_level_per_eV_per_atom": 0.3, "mean_states_per_eV_per_atom_in_ranges_from_the_fermi_level": {"−1.5 to 0 eV": 0.38, "−0.3 to 0 eV": 0.31, "0 to 0.3 eV": 0.31, "0 to 1.5 eV": 0.35}, "shares_at_the_fermi_level_percent": {"Sc 3d": 28, "Y 4d": 22, "Zn 3d": 2, "the rest": 48}, "states_at_the_fermi_level_per_eV_per_atom_of_its_element": {"Y 4d": 0.79, "Sc 3d": 1.02, "Zn 3d": 0.007}}, "structure": {"cell": {"a": 4.126, "b": 5.199, "c": 8.997}, "sites": [["Y", "1a", 0, 0, 0], ["Sc", "1g", 0, 0.5, 0.5], ["Zn", "1d", 0.5, 0, 0.5], ["Zn", "1f", 0.5, 0.5, 0], ["Zn", "2q", 0, 0, 0.3403], ["Zn", "2r", 0, 0.5, 0.1747], ["Zn", "4v", 0.5, 0.2508, 0.2529]], "relaxed_in": "r²SCAN", "starting_structure": "a calculated one from the Alexandria database"}, "ground_state": {"method": "r²SCAN", "program": "our DFT code", "energy_above_hull_meV_per_atom": 24, "magnetic_order": "none"}, "notes_on_the_results": {"notes": ["Within 1.5 eV of the Fermi level the density of states, per eV and atom and averaged over about 0.1 eV, is highest (0.51) at −0.90 eV. Within 1.5 eV of the Fermi level it is lowest (0.27) at +0.45 eV.", "The rest of the states lies in shells that aren't named, such as most elements' outer s, or in no orbital, as between the atoms. At the Fermi level it is so large that the named shells are a poor description. Most metals' empty p shells aren't projected on, so their neighbours' counts and shares take in part of that weight."]}, "run_times": {"this_property": ["Our DFT code, r²SCAN single point with density of states (12 atoms, 252 k-points, 1,664-point k-mesh for the density of states): 28 s on 16 vCPUs (AMD EPYC)."]}}